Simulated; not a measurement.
{"formula": "Ca3Ga3NbSi2O14", "space_group": "P321", "property": "second-order optical susceptibility", "method": {"name": "r²SCAN perturbation theory to third order, for the electrons at low frequency with the ions held", "program": "The DFT code, with our own scripts for the figures over directions", "known_error": "In our tests on 17 crystals with gaps over 1.5 eV in r²SCAN, a main entry was typically 15% from the one measured with infrared light and at worst 3 times it, in NaNO₂, and small entries were far rougher."}, "notes": ["The response has local fields but no excitons, and keeps r²SCAN's own gap, which is about 4.2 eV on its k-mesh, though a mesh can miss the band edges.", "d is half of χ⁽²⁾, in Voigt's notation with x along a and z along c. Symmetry, and Kleinman's at low frequency, gives the entries that aren't listed, and all change sign in the inverted crystal.", "A powder's d is Kurtz and Perry's root mean square over orientations, which ignores phase matching. The largest d is a size, without its sign.", "Miller's ratio is the powder's d over the cube of the mean linear susceptibility.", "The remaining notes are on the crystal's structure and ground state.", "In a wide-gap oxide of Ti, V, Nb, Ta, Mo or W, the gap in r²SCAN is typically 0 to 15% below the measured edge of absorption, by our tests."], "values": {"powder_d_pm_per_V": 0.66, "largest_d_with_pump_and_harmonic_polarised_alike_pm_per_V": 0.96, "light_polarised_for_that_d": "along a", "d_pm_per_V": {"d11": -0.96}, "refractive_indices_for_light_polarised": {"across c": 1.803, "along c": 1.889}, "miller_ratio_pm_per_V": 0.05}, "structure": {"cell": {"a": 8.097, "c": 4.98}, "sites": [["Ca", "3e", 0.4236, 0, 0], ["Ga", "3f", 0.7455, 0, 0.5], ["Nb", "1a", 0, 0, 0], ["Si", "2d", "1/3", "2/3", 0.4488], ["O", "2d", "1/3", "2/3", 0.7695], ["O", "6g", 0.0833, 0.225, 0.763], ["O", "6g", 0.1553, 0.6792, 0.3097]], "relaxed_in": "r²SCAN", "starting_structure": "a calculated one from the Materials Project"}, "ground_state": {"method": "r²SCAN", "program": "dft", "energy_above_hull_meV_per_atom": 10, "magnetic_order": "none"}, "run_times": {"this_property": ["r²SCAN DFPT Raman tensors and χ⁽²⁾ with their ground state (23 atoms, 16 k-points, 96-point k-mesh for the density and further k-points of its own for the field's response): 54 s on 16 vCPUs (AMD EPYC)."]}}